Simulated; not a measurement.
{"material": "amorphous Fe₆₇B₂₀Hf₁₃", "nominal_atomic_percent": {"B": 20.0, "Fe": 67.0, "Hf": 13.0}, "how_its_cells_were_made": "The learned potential PET-OMat-S 1.0 cooled 4 melts of about 100 atoms (starting temperature 3400 to 4000 K) at 94 to 110 K/ps, with its pressure corrected to DFT's, to 45% of their starting temperature, and then to 300 K in a few ps. VASP, in r²SCAN at one k-point, with collinear spin from a ferromagnetic start, then relaxed each glass's atoms and volume at 0 K. So fast a quench leaves more disorder than a real glass has, and the composition may really crystallise or unmix.", "cell": "Number 2 of 4. One cell's values scatter about the glass's.", "atoms_in_the_cell": {"B": 20, "Fe": 67, "Hf": 13}, "structure": {"method": "A learned potential's quench, relaxed in r²SCAN by VASP.", "cubic_cell_side_angstrom": 10.566, "positions_angstrom": {"B": [[2.54, 0.47, 8.05], [6.33, 6.72, 10.39], [1.6, 8.9, 1.13], [5.38, 5.37, 7.27], [8.42, 6.67, 8.14], [5.23, 7.31, 2.71], [8.43, 2.67, 3.25], [4.44, 4.2, 8.31], [0.89, 1.17, 0.57], [6.64, 9.42, 7.22], [5.97, 1.8, 9.75], [8.81, 4.35, 6.08], [1.01, 8.27, 10.11], [3.93, 0.7, 7.04], [10.54, 8.97, 6.94], [7.9, 4.26, 2.56], [1.5, 5.1, 6.46], [0.52, 5.54, 5.15], [9.17, 4.74, 10.55], [7.89, 5.91, 3.16]], "Fe": [[1.78, 6.76, 1.21], [0.7, 6.33, 3.3], [7.05, 8.14, 8.82], [7.12, 7.24, 1.72], [3.39, 5.35, 7.07], [7.32, 5.65, 6.53], [9.27, 1.84, 5.03], [8.91, 3.11, 1.22], [9.77, 8.19, 8.9], [6.29, 3.41, 8.42], [2.53, 2.4, 0.67], [5.19, 3.48, 6.27], [9.08, 5.98, 4.78], [3.73, 10.34, 3.71], [9.91, 2.4, 8.01], [5.18, 9.92, 5.8], [0.07, 3.56, 6.0], [10.0, 4.03, 3.67], [5.58, 8.53, 0.3], [3.32, 6.35, 3.01], [4.29, 8.11, 4.43], [4.98, 3.6, 10.38], [3.71, 1.98, 2.84], [2.15, 0.25, 1.99], [10.19, 7.91, 1.02], [0.2, 5.99, 9.95], [8.58, 0.57, 2.98], [3.77, 4.17, 1.81], [7.97, 2.26, 9.53], [1.53, 8.68, 3.34], [4.61, 6.64, 8.95], [4.96, 3.62, 3.92], [6.75, 7.19, 4.42], [8.44, 6.69, 10.26], [3.96, 1.81, 9.03], [1.03, 9.68, 8.49], [7.81, 2.74, 6.79], [5.55, 7.54, 6.69], [3.94, 1.6, 5.22], [0.14, 2.13, 2.23], [8.49, 8.04, 6.49], [0.57, 0.79, 6.87], [2.29, 10.36, 10.24], [0.12, 3.33, 10.3], [1.33, 1.74, 9.16], [5.94, 5.29, 2.65], [7.29, 4.19, 4.53], [0.25, 7.68, 5.36], [6.8, 10.47, 9.61], [2.45, 6.75, 5.27], [3.09, 8.04, 10.22], [10.05, 9.98, 5.12], [0.78, 4.45, 8.25], [10.02, 6.02, 7.03], [1.2, 4.39, 1.74], [9.47, 5.7, 1.81], [8.83, 4.55, 8.53], [4.88, 5.72, 5.12], [6.73, 5.64, 8.79], [10.47, 10.16, 1.84], [7.57, 9.86, 5.3], [4.59, 6.33, 0.9], [9.5, 0.8, 10.52], [8.2, 9.33, 0.75], [7.14, 4.81, 0.54], [6.03, 1.08, 7.51], [3.63, 8.61, 1.95]], "Hf": [[6.22, 9.57, 2.91], [2.4, 4.17, 4.32], [1.77, 7.19, 7.97], [6.5, 1.56, 4.67], [2.39, 9.53, 5.99], [2.68, 4.8, 9.91], [4.42, 9.42, 8.49], [9.04, 8.27, 3.39], [2.5, 2.8, 7.07], [6.49, 2.39, 1.68], [1.31, 1.24, 4.3], [4.52, 0.42, 0.68], [8.76, 0.01, 7.75]]}}, "density": {"method": "The volume that VASP's r²SCAN gave after the learned potential's quench.", "known_error": "Against 31 measured amorphous metals it was 3% high on average, and its root-mean-square error in a change was 9%.", "g_per_cm3": 8.84}}